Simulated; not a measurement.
{"formula": "Y3ScC2", "space_group": "C2/m", "property": "electric field gradients and quadrupole couplings", "method": {"name": "r²SCAN+rVV10", "program": "dft", "known_error": "In our tests on 74 crystals, none a known magnet or with a U, 83 quadrupole couplings lay typically 10% from the measured ones, but small ones can be far off, and in four salts with nearly degenerate d orbitals Fe's Mössbauer splittings were mostly 1.6 to 3 times too large."}, "notes": ["The gradients are for atoms at rest. Vzz is the tensor's principal value of largest size. A coupling is the size of eQVzz/h, for the isotope's tabulated quadrupole moment Q (Stone, IAEA, INDC(NDS)-0833, 2021). A site's number counts its element's sites in the structure's order.", "The gradients are those of the magnetic state, whose order, uneven filling of the orbitals or slight distortion can give a site a gradient or an asymmetry that the structure's symmetry forbids. Where it makes a site's atoms differ, the largest is given. An NQR line leaves out the hyperfine field of that order, which would split it.", "The remaining notes are on the crystal's structure and ground state.", "r²SCAN+rVV10 can give a metal moments that are too large, or that the real one lacks, and can choose the wrong order."], "caution": "Some of these results are doubtful; see the notes after them.", "values": {"sites": {"Y1": {"Vzz_1e21_V_per_m2": 2.02, "asymmetry": 0.47}, "Y2": {"Vzz_1e21_V_per_m2": -2.38, "asymmetry": 0.95}, "Y3": {"Vzz_1e21_V_per_m2": -3.95, "asymmetry": 0.15}, "Sc": {"Vzz_1e21_V_per_m2": 1.36, "asymmetry": 0.13, "Vzz_axis": "at 65° to its shortest bond (to C)", "isotope": "45Sc", "quadrupole_coupling_size_MHz": 7.24, "highest_NQR_line_MHz": 1.55}, "C1": {"Vzz_1e21_V_per_m2": 0.89, "asymmetry": 0.47}, "C2": {"Vzz_1e21_V_per_m2": 0.78, "asymmetry": 0.44}}}, "structure": {"cell": {"a": 15.675, "b": 3.544, "c": 12.248, "beta": 130.19}, "sites": [["Y", "4i", 0.1351, 0, 0.4512], ["Y", "4i", 0.1379, 0, 0.9465], ["Y", "4i", 0.3624, 0, 0.8006], ["Sc", "4i", 0.3486, 0, 0.2911], ["C", "4i", 0.2452, 0, 0.8671], ["C", "4i", 0.2522, 0, 0.3744]], "relaxed_in": "r²SCAN+rVV10", "starting_structure": "a calculated one from the Alexandria database"}, "ground_state": {"method": "r²SCAN+rVV10", "program": "dft", "energy_above_hull_meV_per_atom": 23, "magnetic_order": "ferromagnetic", "kind_of_order_is_decided_in_this_method": false}, "notes_on_the_results": {"notes": ["At Y1, Y2, Y3, C1 and C2, a coarser mesh of k-points may change the gradient by up to a quarter, or by 0.04 × 10²¹ V/m² where it is small.", "Where the asymmetry is near 1, Vzz's sign and axis say little."]}, "run_times": {"this_property": ["r²SCAN+rVV10 single point with electric field gradients, 2 runs (12 atoms, spin-polarised): 67 s (400 k-points) and 95 s (756 k-points) on 16 vCPUs (AMD EPYC)."]}}